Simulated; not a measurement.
{"formula": "CePaAsN2", "space_group": "I4mm", "property": "orbital make-up of the electronic states", "method": {"name": "r²SCAN, with Löwdin's projections of the states", "program": "our DFT code", "known_error": "In our tests on 61 crystals, our DFT code and VASP agreed within 0.05 eV on a centre and 1 point on a share nine times in ten, but another choice of orbitals often changes a share by 10 to 60% of itself, and typically moves a centre by 0.1 eV, or by 0.3 for an early metal's d and 0.7 for a metal's p."}, "notes": ["Our DFT code projects the states on free atoms' orbitals, made orthogonal by Löwdin's method, and our own script averages over energy, so counts and shares are approximate.", "A shell's centre is the mean energy of the middle 80% of its filled states, over all its element's atoms, and its marks are the means around their 10% and 90% points. Its count includes its share of the bonds, so a formally empty shell has one too.", "What a shell has below the lowest energy that is counted, as in the 2s bands of N, O and F, is left out, so its count can be short.", "Energies are from the valence-band top, and states are counted down to −12 eV, or −17 for As 4s. A shell may have gaps between its marks, so its centre is a mean and needn't be a level. Weight in a distant band can pull a mark far out, and the centre too.", "In reality the 5f states of Pa are much changed by spin–orbit coupling and by correlation, which are left out, so their figures are only a rough guide.", "The shares of the highest filled and the lowest empty state are means over any states that are degenerate with them. Those within 0.3 eV can differ, since a flatter band nearby can outweigh that state.", "The rest of the states lies in shells that aren't named, such as most elements' outer s, or in no orbital, as between the atoms. Most metals' empty p shells aren't projected on, so their neighbours' counts and shares take in part of that weight.", "The d shells of Ce and Pa are wide enough to take in part of the neighbours' states, so their weight in the filled states can be too high.", "These states are calculated without spin–orbit coupling, which would split Ce 4f, and could mix or swap the make-up of the band edges.", "The remaining notes are on the crystal's structure and ground state.", "Few compounds of Pa have been made, so a missing competing phase is likelier than usual.", "The ground state's two gaps alone don't show whether spin–orbit coupling has inverted the bands.", "With spin–orbit coupling a gap in r²SCAN is usually too narrow, unless the bands are inverted, so it needn't be nearer the real one than the gap without."], "caution": "The crystal's structure or ground state is in some doubt; see the notes after the results.", "structure": {"cell": {"a": 3.86, "c": 12.15}, "sites": [["Ce", "2a", 0, 0, 0], ["Pa", "2a", 0, 0, 0.3054], ["As", "2a", 0, 0, 0.6525], ["N", "4b", 0, 0.5, 0.3946]], "relaxed_in": "r²SCAN", "starting_structure": "a calculated one from the Alexandria database"}, "values": {"filled_shells": {"Ce 5d": {"electrons_per_atom": 1.7, "centre_eV": -3.35, "lower_mark_eV": -6.2, "upper_mark_eV": -1.3}, "Ce 4f": {"electrons_per_atom": 1.0, "centre_eV": -1.67, "lower_mark_eV": -3.6, "upper_mark_eV": -0.5}, "Pa 6d": {"electrons_per_atom": 2.0, "centre_eV": -3.71, "lower_mark_eV": -6.9, "upper_mark_eV": -1.6}, "Pa 5f": {"electrons_per_atom": 1.6, "centre_eV": -2.19, "lower_mark_eV": -4.1, "upper_mark_eV": -0.7}, "As 4s": {"electrons_per_atom": 1.6, "centre_eV": -9.8, "lower_mark_eV": -10.1, "upper_mark_eV": -8.6}, "As 4p": {"electrons_per_atom": 3.7, "centre_eV": -1.56, "lower_mark_eV": -3.4, "upper_mark_eV": -0.6}, "N 2p": {"electrons_per_atom": 3.6, "centre_eV": -3.32, "lower_mark_eV": -4.4, "upper_mark_eV": -1.8}}, "shares_within_0.3_eV_of_the_valence_band_top_percent": {"As 4p": 44, "Ce 4f": 26, "Pa 5f": 15, "N 2p": 5, "Ce 5d": 4, "Pa 6d": 3, "the rest": 2}, "shares_within_0.3_eV_of_the_conduction_band_bottom_percent": {"Ce 4f": 90, "Pa 5f": 6, "Ce 5d": 2, "Pa 6d": 1, "As 4p": 1}, "shares_of_the_highest_filled_state_percent": {"As 4p": 38, "Ce 4f": 31, "Pa 5f": 16, "N 2p": 6, "Ce 5d": 5, "Pa 6d": 3, "the rest": 1}, "shares_of_the_lowest_empty_state_percent": {"Ce 4f": 72, "Ce 5d": 13, "Pa 5f": 10, "Pa 6d": 4, "the rest": 1}}, "ground_state": {"method": "r²SCAN", "program": "our DFT code", "energy_above_hull_meV_per_atom": 1, "magnetic_order": "none"}, "notes_on_the_results": {"notes": ["The remaining notes are on the crystal's structure and ground state.", "In r²SCAN, a gap as narrow as this crystal's is often half the real one, or less."]}, "run_times": {"this_property": ["Our DFT code, r²SCAN single point with density of states (5 atoms, 8×8×8 k-mesh, 15×15×15 k-mesh for the density of states): 63 s on 4 vCPUs (Intel Xeon)."]}}